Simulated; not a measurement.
{"step": "SiF2(CH3)2* → SiF2CH3* + CH3*", "face": "Mo(110)", "about": "Part of a network of reactions for the thermal atomic layer deposition of Mo on itself. The slab was cut from the crystal at rev-vdW-DF2's lattice (a = 3.149 Å), and is 6.7 Å thick, with its lowest 50% of atoms held. In rev-vdW-DF2's tests of this slab with Cl, CO and an adatom, a finer k-mesh than the energies' moved an energy of adsorption by up to 0.03 eV (1.5%), a wider cell (where the site was the same) by 0.02 eV (0.8%), and more held layers by 0.02 eV (0.9%), where the percentages are of those energies' mean size. ", "method": "Plane-wave PAW DFT in our DFT code. rev-vdW-DF2 made the structures and vibrations, from starts that learned potentials proposed, and r²SCAN+rVV10, optB88-vdW and RPBE are single points on those structures. optB88-vdW is close kin to rev-vdW-DF2, so their agreement shows little, and RPBE has no dispersion, so it binds large fragments too weakly. A star marks what is adsorbed. Each fragment is alone in its cell on a clean face, where a film that grows is crowded and rough. Energies are electronic, with no zero-point energy unless they say so. The slab is Mo64, with its lowest 32 atoms held, in a cell of 1.12 nm² by 25 Å, with a dipole correction. Its k-mesh is 2×2 shifted for structures and 3×3 for energies, which are extrapolated from a Gaussian smearing of 0.2 eV. Each energy had a search for lower electronic states. rev-vdW-DF2's also tested for a magnet, and the other methods have spin only where it found one. Wavenumbers are with the slab held still, so by the reduced mass the stretch of a bond to one of its atoms is too low, by up to about half where that atom is much the lighter. Reactants and products are each at their lowest found, and apart, from runs that aren't among those timed here. For a metal complex that any cycle doses, a whole silane, H2, O2, O3 and N2O, that is only among the forms in which it lands from the gas. Free molecules and solids were relaxed in rev-vdW-DF2 too, in cells and meshes of their own, and each method has one cutoff for them and the slab. Atoms count as bonded within 1.22 times the sum of their covalent radii plus 0.1 Å, and hollows of different stacking aren't told apart.", "search": "The learned potential PET-MAD began 18 scans and 40 guesses with the bonds half made, and refined the lowest, which it also tried at 24 other places. Another learned potential climbed from 32 copies of the lowest tops. DFT tried 2 of the lowest paths, and a lower one may exist. Moves between sites and conformers are taken to be faster than the step. One calculator jumped between all these structures, which is the likely cause of any warning on its trajectory's energy.", "known_errors": ["Against 15 barriers of small molecules on Ru, Rh, Ir and NiAl, derived from measurements (three are those of functionals that match molecular beams, one of them RPBE), the mean absolute error was 0.41 eV (46% of the mean size) in rev-vdW-DF2, 0.50 (55%) in r²SCAN+rVV10, 0.35 (39%) in optB88-vdW and 0.16 (18%) in RPBE. On average rev-vdW-DF2 put the 7 from the gas 0.56 eV (77%) too low, the 5 splittings on the surface 0.29 eV (31%) too low and the 3 recombinations 0.28 eV (22%) too high. In rev-vdW-DF2, 29 differences between them of over 0.2 eV (0.87 on average) were 58% off, and 86% had the right sign. So rev-vdW-DF2 missed our pass mark (0.2 eV and 25%, with differences under 50% off and 85% right in sign). RPBE met it. Trends between faces are barely tested. No measured case had a halogen, a precursor or a large ligand, or was on Mo or a silicide.", "A random 162 steps were searched again on PET-MAD alone, about three times as hard and from another seed. In rev-vdW-DF2 its top was over 0.1 eV lower (about 14% of a typical barrier) in 24, and that much higher in 11. Only 10 of the lower ones were converged saddles that lead to the products, and those were at most 0.5 eV lower.", "As a test of the program alone, VASP made r²SCAN+rVV10 single points on the same structures for 1099 steps of smaller fragments without spin. Its barriers differed from our DFT code's by a mean 0.004 eV (0.6% of their mean size), and by at most 0.03."], "outcome": "The top is a saddle that was converged on DFT's forces, with a negative curvature along its mode. DFT relaxations from its two sides gave the structures before and after it. Those could stop at 0.05 eV/Å, so either may be a shelf and no true minimum. It's the highest point of a path of several stages, not all of which DFT followed. The reactants are still whole on both sides of this saddle, so it only changes how they're bound. A further search went on from there towards the products, and its top lies 0.04 eV lower in rev-vdW-DF2, though that is no converged saddle.", "top_above_the_reactants_eV": {"rev-vdW-DF2": 0.58, "r²SCAN+rVV10": 0.51, "optB88-vdW": 0.73, "RPBE": 1.11, "range": "0.60 eV, 82% of their mean size (0.22 eV without RPBE)"}, "top_above_the_free_molecule_eV": {"rev-vdW-DF2": 0.13, "r²SCAN+rVV10": -0.08, "optB88-vdW": 0.18, "RPBE": 1.3, "range": "1.38 eV, 327% of their mean size (0.26 eV without RPBE)", "signs": "differ"}, "reaction_energy_eV": {"rev-vdW-DF2": -1.03, "r²SCAN+rVV10": -1.16, "optB88-vdW": -0.88, "RPBE": -0.53, "range": "0.63 eV, 70% of their mean size (0.28 eV without RPBE)", "signs": "agree"}, "rates": {"about": "By transition-state theory, at kT/h over the highest in free energy of the top and the two sides, with no tunnelling, diffusion or count of equivalent paths. Where two fragments meet, a constant is per site, and is to be multiplied by both coverages. The adsorbate's atoms vibrate harmonically on a rigid slab, with imaginary modes and those under 50 cm⁻¹ raised to that, which understates the entropy of what is loosely bound.", "°C": [200, 300, 400], "forward": {"rev-vdW-DF2_zero_point_change_to_the_top_eV": -0.07, "rev-vdW-DF2_prefactor_over_the_top_at_300_°C_per_s": "5.2e+10", "log10_rate_constant_per_s": {"rev-vdW-DF2": [5.3, 6.2, 6.9], "r²SCAN+rVV10": [6.1, 6.9, 7.4], "optB88-vdW": [3.7, 4.9, 5.8], "RPBE": [-0.4, 1.6, 2.9], "range": [6.5, 5.3, 4.5], "range_without_RPBE": [2.4, 2.0, 1.6]}}, "backward": {"rev-vdW-DF2_zero_point_change_to_the_top_eV": 0.03, "rev-vdW-DF2_prefactor_over_the_top_at_300_°C_per_s": "1.8e+12", "log10_rate_constant_per_s": {"rev-vdW-DF2": [-5.1, -2.1, 0.0], "r²SCAN+rVV10": [-5.8, -2.6, -0.4], "optB88-vdW": [-5.1, -2.1, 0.0], "RPBE": [-5.5, -2.4, -0.3], "range": [0.7, 0.5, 0.4], "range_without_RPBE": [0.7, 0.5, 0.4]}}, "from_the_gas": {"about": "Of an ideal gas that is trapped at every collision, and then either leaves or takes this step, on 15 sites a nm².", "collisions_per_site_and_s_at_10_Pa": [8200.0, 7500.0, 6900.0], "log10_chance_per_collision": {"rev-vdW-DF2": [-6.3, -6.0, -5.8], "r²SCAN+rVV10": [-4.1, -4.2, -4.2], "optB88-vdW": [-6.9, -6.5, -6.2], "RPBE": [-18.8, -16.3, -14.6], "range": [14.7, 12.1, 10.4], "range_without_RPBE": [2.8, 2.3, 2.0]}}}, "in_rev-vdW-DF2": {"apart": {"SiF2(CH3)2*": "F to 1 Mo", "CH3*": "C to 3 Mo", "SiF2CH3*": "Si to 3 Mo; F to 1 Mo (×2)"}, "along_the_path": {"before": {"eV_against_the_top_on_the_structures_mesh": -0.55, "parting_Si5–C6_Å": 1.85, "bonded": "F to 1 Mo"}, "top": {"eV_against_the_top_on_the_structures_mesh": 0.0, "parting_Si5–C6_Å": 1.97, "bonded": "H to 1 Mo (×2); Si to 3 Mo; C to 1 Mo; F to 1 Mo"}, "after": {"eV_against_the_top_on_the_structures_mesh": -0.03, "parting_Si5–C6_Å": 2.01, "bonded": "Si to 3 Mo; C to 1 Mo; F to 1 Mo"}}, "at_the_top": {"bonds_to_the_slab_Å": {"H3–Mo(s)": [2.14], "Si5–Mo(s)": [2.77, 2.94, 3.02], "C6–Mo(s)": [2.5], "H8–Mo(s)": [2.1], "F11–Mo(s)": [2.14]}, "own_bonds_Å": {"C1–Si5": 1.89, "Si5–C6": 1.97, "Si5–F10": 1.64, "Si5–F11": 1.78}, "bader_charge_e": -0.63, "bader_charges_e": {"C1": -0.74, "Si5": 2.41, "C6": -0.73, "F10": -0.85, "F11": -0.84}, "work_function_eV": {"clean": 4.84, "with_it": 4.78}, "d_band_centre_of_the_bonded_atoms_when_clean_eV": -0.21, "largest_move_of_a_slab_atom_Å": 0.16, "wavenumbers_cm-1": "66i 64 69 83 129 196 203 224 229 251 289 361 425 468 547 643 679 733 755 757 809 1261 1267 1288 1298 1400 1411 2520 2532 2952 2956 3025 3042", "structure_Å": "C1 0.00 0.00 2.81; H2 -0.66 -0.67 3.38; H3 -0.67 0.41 2.00; H4 0.24 0.89 3.42; Si5 1.59 -0.96 2.47; C6 3.11 0.28 2.62; H7 2.68 1.10 3.21; H8 3.72 0.83 1.84; H9 3.85 -0.27 3.21; F10 2.00 -1.55 3.94; F11 0.87 -2.56 2.19; Mo(s) 0.14 -0.05 0.07; Mo(s) 1.02 -2.68 0.06; Mo(s) 2.84 -0.07 0.16"}}, "notes": ["SiF2(CH3)2* is taken as it lands from the gas, with no full bond from its Si to the slab. A form with one may be much lower, and may be the one in which it lands on another face.", "In RPBE the reactant lies above the free molecule at this structure, so that method's rates here mean little."], "run_times": ["a search for a fragment's poses with the learned potential PET-MAD (75 atoms): 433 s on 16 vCPUs (Intel Xeon).", "a search for a step's saddles with the learned potential PET-MAD, 2 runs (75 atoms): 1,352 to 1,581 s each on 16 vCPUs (AMD EPYC, Intel Xeon).", "rev-vdW-DF2 search for a saddle and its ends in our DFT code, with the learned potential PET-MAD choosing the steps, 2 runs (75 atoms): 1,231 to 2,514 s each on 16 vCPUs (AMD EPYC).", "rev-vdW-DF2 relaxation of a slab in our DFT code (64 atoms): 29 s on 16 vCPUs (AMD EPYC).", "rev-vdW-DF2 single point on a slab in our DFT code, with a search for lower electronic states, 3 runs (64 to 75 atoms): 20 to 407 s each on 16 vCPUs (AMD EPYC).", "r²SCAN+rVV10 single point on a slab in our DFT code, with a search for lower electronic states, 2 runs (64 to 75 atoms): 166 to 247 s each on 16 vCPUs (AMD EPYC).", "optB88-vdW single point on a slab in our DFT code, with a search for lower electronic states, 2 runs (64 to 75 atoms): 41 to 92 s each on 16 vCPUs (AMD EPYC).", "RPBE single point on a slab in our DFT code, with a search for lower electronic states, 2 runs (64 to 75 atoms): 45 to 81 s each on 16 vCPUs (AMD EPYC).", "searches for saddles and their ends with a learned potential, and not DFT (75 atoms): 37 s on one shared H100.", "rev-vdW-DF2 force constants of an adsorbate by finite differences in our DFT code, 2 runs (75 atoms): 533 to 560 s each on 16 vCPUs (AMD EPYC)."]}